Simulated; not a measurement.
{"formula": "W3MoTe2Se2S4", "space_group": "P3m1", "property": "optical response and colour of a metal", "method": {"name": "r²SCAN+rVV10", "program": "dft", "known_error": "In our tests on 21 metals, its reflectance near 633 nm missed the measured one by 4 percentage points in the median, but by 19 to 28 in copper, TiN and AuAl₂, and in an earlier test by 38 in VN."}, "notes": ["The spectrum is that of independent particles, without local fields or spin–orbit coupling. The free electrons' damping isn't calculated, but taken as 0.1 eV. The transitions between bands are smeared by 0.1 eV, and their lifetimes, which would smooth peaks and dips, are left out.", "A reflectance is a flat surface's at normal incidence, and the colour is that of its mirror reflection in daylight. They and ε are means over polarisations. The film is free-standing and has that mean ε, and the sunlight is AM1.5G. The sphere is far smaller than the wavelength, and a value for a range is a mean over photon energy.", "Local fields would change ε most for light polarised perpendicular to its layers."], "caution": "Some of these results are doubtful; see the notes after them.", "values": {"unscreened_plasma_energy_of_free_electrons_eV": null, "polarisation_of_plasmon_and_onset": "none, as they are those of the mean ε", "lowest_plasmon_eV": null, "interband_onset_eV": 0.99, "reflectance_percent": {"450 nm": 43, "550 nm": 40, "633 nm": 40, "650 nm": 40}, "permittivity_at_633_nm": {"ε1": 18, "ε2": 8.0}, "interband_ε2": {"0.5 eV": 0.04, "0.75 eV": 0.11, "1 eV": 1.2, "1.25 eV": 2.2, "1.5 eV": 3.7, "2 eV": 8.4, "3 eV": 14, "5 eV": 14}, "colour_CIELAB": {"L*": 70, "a*": 1, "b*": -3, "C*": 3}, "sunlight_absorbed_by_an_opaque_piece_percent": 61, "daylight_through_a_10_nm_film_percent": 33, "width_of_hyperbolic_range_eV": 0.0, "absorption_of_a_small_sphere_in_water_um2_per_um3": {"400 to 700 nm": 5.5, "700 to 1350 nm": 0.82}, "mean_interband_ε2_from_800_to_2500_nm": 1.3}, "structure": {"cell": {"a": 3.287, "c": 26.172}, "sites": [["W", "1a", 0, 0, 0], ["W", "1a", 0, 0, 0.4989], ["W", "1b", "1/3", "2/3", 0.7422], ["Mo", "1b", "1/3", "2/3", 0.2565], ["Te", "1b", "1/3", "2/3", 0.0729], ["Te", "1b", "1/3", "2/3", 0.9272], ["Se", "1b", "1/3", "2/3", 0.4351], ["Se", "1b", "1/3", "2/3", 0.5627], ["S", "1a", 0, 0, 0.1983], ["S", "1a", 0, 0, 0.3145], ["S", "1a", 0, 0, 0.6839], ["S", "1a", 0, 0, 0.8005]], "relaxed_in": "r²SCAN+rVV10", "starting_structure": "a calculated one from the Alexandria database"}, "ground_state": {"method": "r²SCAN+rVV10", "program": "dft", "energy_above_hull_meV_per_atom": 94, "magnetic_order": "none"}, "notes_on_the_results": {"notes": ["In this method it is a semimetal, whose few free carriers depend on how the Fermi level is smeared. Their plasma energy comes out about 0.5 eV (0.7 across c and 0.0 along c), which is too rough to count as a value, and the plasmon gets none either.", "Up to 8 eV, the mean ε₂ of the transitions between bands has local peaks of 15 at 2.8 eV and 14 at 4.8 eV. It first reaches 1 at 0.99 eV.", "At 633 nm, by axis, ε is 21 + 11i across c and 12 + 2.5i along c. Depending on the polarisation, it reflects 44% across c and 32% along c, a contrast of 12 points.", "The absorption of a small sphere of it in water has no strong, clear peak between 0.5 and 5 eV, but rises to 32 μm² per μm³ by 5 eV. The sphere's plasmon needs ε₁ near −3.5 and a small ε₂.", "From 6.36 eV to 8 eV, the highest that is looked at, ε₁ is negative for one polarisation and positive for another, and that is the widest of several such stretches. But to count as hyperbolic it has to be larger in size than ε₂ in both, and no such range is 0.05 eV wide. Within that stretch it comes nearest at 7.48 eV, where ε is −2.4 + 4.7i across c and 2.0 + 8.5i along c.", "The remaining notes are on the crystal's structure and ground state.", "Another structure of this formula, one from the Materials Project in space group P3m1 too but with its atoms arranged differently, lies 35 meV per atom below the crystal.", "The ground state's bands, in r²SCAN+rVV10, touch or overlap only slightly, and that functional can close a real gap."]}, "run_times": {"this_property": ["r²SCAN+rVV10 single point with independent-particle optics (12 atoms, 338 k-points, 163 bands, k·p interpolation between the k-points): 45 s on 16 vCPUs (AMD EPYC)."]}}